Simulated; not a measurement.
{"formula": "K3Ti2Br9", "space_group": "P2_1", "property": "refractive index and optical absorption", "method": {"name": "r²SCAN+U+rVV10 by independent particles, moved to HSE06's gap, without excitons, local fields, phonons or spin–orbit coupling", "program": "dft", "known_error": "We have no test on magnets, and in our tests on 54 other crystals with direct gaps over 1.2 eV, it missed the refractive index measured below the gap by 3% on average."}, "notes": ["In a magnet one shift for all transitions is crude, and those within an ion's own shell, which colour many such crystals, are missing.", "The onsets share the error of HSE06's gap. In our tests on 44 magnetic insulators of 3d metals, HSE06 missed the measured gap, mostly an edge of absorption, by 0.7 eV on average, and was usually too wide.", "Coordinates of k are in the reciprocal axes of the conventional cell.", "The remaining notes are on the crystal's structure and ground state.", "In our tests on five chlorides and bromides, the gap in r²SCAN with a U was up to 1.5 eV too narrow.", "r²SCAN+U+rVV10 can choose the wrong magnetic order, or give one to a crystal that really has none.", "A U can give moments to a compound with one d electron that really has none, as it does the metal SrVO₃, and VO₂, whose ions really pair.", "With a U, an order of the d orbitals can distort a crystal far more than it really does."], "structure": {"cell": {"a": 7.334, "b": 18.36, "c": 7.378, "beta": 119.69}, "sites": [["K", "2a", 0.0079, 0, 0.0069], ["K", "2a", 0.3249, 0.6886, 0.7046], ["K", "2a", 0.3406, 0.3124, 0.628], ["Ti", "2a", 0.3404, 0.9092, 0.6916], ["Ti", "2a", 0.3459, 0.0923, 0.6537], ["Br", "2a", 0.0192, 0.0033, 0.5577], ["Br", "2a", 0.1185, 0.8333, 0.3768], ["Br", "2a", 0.1311, 0.1601, 0.3114], ["Br", "2a", 0.2258, 0.8419, 0.9197], ["Br", "2a", 0.2276, 0.1713, 0.8505], ["Br", "2a", 0.3222, 0.6596, 0.2524], ["Br", "2a", 0.3278, 0.338, 0.1771], ["Br", "2a", 0.4551, 0.508, 0.0047], ["Br", "2a", 0.4563, 0.9911, 0.4641]], "relaxed_in": "r²SCAN+U+rVV10 (U = 1.4 eV on Ti)", "starting_structure": "a calculated one from the Materials Cloud three-dimensional crystals database, as copied in the data set Massive Atomic Diversity"}, "values": {"refractive_index_at_long_wavelengths": 1.87, "electronic_permittivity": 3.51, "refractive_index_at_589_nm": 1.95, "refractive_index_at_589_nm_by_polarisation": {"at 17° from c": 1.93, "at 13° from a": 1.94, "along b": 1.97}, "birefringence_at_long_wavelengths": 0.025, "birefringence_at_589_nm": 0.037, "abbe_number": null, "onset_of_direct_absorption_at_1_per_μm_eV": 2.65, "onset_above_band_gap_eV": 0.07, "onset_of_direct_absorption_at_10_per_μm_eV": 3.88, "direct_absorption_at_589_nm_per_μm": 0, "efficiency_of_an_ideal_solar_cell_0.5_μm_thick_by_direct_absorption_percent": 5.7}, "ground_state": {"method": "r²SCAN+U+rVV10", "program": "dft", "energy_above_hull_meV_per_atom": 0, "magnetic_order": "antiferromagnetic"}, "notes_on_the_results": {"notes": ["Every transition is moved up by 0.89 eV, which makes the least direct gap 2.58 eV, as in HSE06. That is also its band gap.", "The transition across r²SCAN+U+rVV10's least direct gap, at the zone-boundary point k = (0.5, 0, −0.5), is forbidden or nearly so: its Kane energy 2|p|²/m is under 0.01 eV. The first transition at that point whose mean Kane energy is 1 eV or more lies 3.00 eV higher.", "The polarisations' onsets lie close together: their spread, from where one reaches 1 per μm to where all do, is 0.01 eV.", "Up to 10 eV, the mean ε₂, smoothed, has peaks of 0.41 at 2.8 eV, 2.2 at 4.9 eV, 3.2 at 5.9 eV and 2.4 at 6.9 eV.", "The mean index rises by 0.0940 from 656 to 486 nm, for an Abbe number of 10.1, which doesn't count, since the crystal absorbs at or near those wavelengths.", "Sunlight (AM1.5G) offers 5.4 mA/cm² above the band gap of 2.57 eV, of which a film 500 nm thick on a mirror, with no reflection at its front, absorbs 2.8. With only the radiative loss of a perfect absorber with that gap, a film's efficiency would be 5.7%.", "The remaining notes are on the crystal's structure and ground state.", "The crystal's relaxation began in space group P6_3/m with 28 atoms in the primitive cell, and didn't keep that symmetry."]}, "run_times": {"this_property": ["HSE06 single point with band energies (28 atoms, 10 k-points, bands at 8 k-points, spin-polarised): 3.6 min on 32 vCPUs (AMD EPYC).", "r²SCAN+U+rVV10 single point with independent-particle optics, 2 runs (28 atoms, 42 k-points, spin-polarised): 5.5 min (1 k-point for the optics, 73 empty bands) and 1.9 h (170 empty bands) on 16 vCPUs (AMD EPYC).", "Together these used 33 vCPU-hours."]}}